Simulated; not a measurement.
{"formula": "Gd7O12", "space_group": "R-3", "property": "lattice thermal conductivity", "of": {"temperature_K": 600}, "method": {"name": "the phonons' Boltzmann equation with three-phonon, four-phonon and isotope scattering but none by electrons or spins, and wave-like tunnelling between branches, on forces from r²SCAN", "program": "The DFT code, phono3py 4.13 and FourPhonon 1.3, with our own scripts for the force constants", "known_error": "In our test on six metals, against the lattice's part in published calculations that have the electrons' scattering, three came within 15% and three were about 2 to 4 times too high, and four carbides and nitrides that we checked for their high values were 4 to 9 times too high."}, "notes": ["The conductivity is a mean over directions, for the perfect lattice as it is at 0 K, whether or not that survives to this temperature.", "The force constants were fitted to the forces in 74 randomly displaced supercells, without the long-range forces of Born charges, which need a gap.", "The forces are those of the ferromagnetic state that was calculated, at 0 K. Heat that the spins carry is left out, and so is their scattering of phonons. That scattering would lower the lattice's part, above all where the spins are disordered.", "In r²SCAN the crystal has no gap, or one of under 0.1 eV. Heat that electrons carry, which is most of a good metal's, is left out, and so is their scattering of phonons. In our test, InAs, InSb and black phosphorus, whose calculated gaps are under 0.1 eV, came within 13% of their measured conductivities. Cu, TiC and θ-TaN came within 15% of the lattice's part in published calculations that have that scattering, but W was 4 times as high. Al was about 2 to 3.5 times as high as published even without it. TiN, HfN, TaC and NbC, which were checked for their high values, were 4 to 9 times as high as published lattice parts.", "The strongest bonds set the cubic forces' share, which says little of a loosely held atom.", "The carriers' medians are weighted by the heat that each mode carries, and that of the free path needn't be the product of the other two. These medians follow whichever modes still carry the heat, so more scattering can raise them.", "Branches are counted from the lowest at each wavevector.", "The phonons' mesh has 375 wavevectors, and a listed mode's share of the heat is that of all its equivalent wavevectors together. The modes nearest Γ also stand for the longer waves that the mesh misses, so their shares, and those of the lowest frequencies, depend on the mesh.", "Tunnelling between branches is in the conductivity, and is left out of the shares of the heat and of the medians.", "The grains' walls are taken to scatter every phonon. The values by axis within one grain have the bulk crystal's tunnelling.", "An element's sites are numbered in the order in which the structure lists them.", "The heat capacity and the diffusivity too are the vibrations' alone.", "The supercells' electrons are smeared by 0.2 eV, which weakens any anomaly that comes from the Fermi surface.", "Wavevectors q are in the reciprocal axes of the conventional cell.", "The remaining notes are on the crystal's structure and ground state.", "Without a U, r²SCAN can turn an insulating oxide or halide with moments into a metal.", "r²SCAN can choose the wrong magnetic order in a metal."], "caution": "Some of these results are doubtful; see the notes after them.", "values": {"conductivity_W_per_m_K": 1.8, "conductivity_by_axis_W_per_m_K": {"a": 1.8, "b": 1.8, "c": 1.9}, "isotopically_pure_conductivity_W_per_m_K": 1.8, "conductivity_in_100_nm_grains_W_per_m_K": 1.6, "conductivity_by_axis_within_one_100_nm_grain_W_per_m_K": {"a": 1.6, "b": 1.6, "c": 1.7}, "frequency_below_which_heat_is_carried_in_100_nm_grains_cm-1": {"50%": 52, "90%": 148}, "percent_of_heat_by_the_lowest_three_branches_in_100_nm_grains": 71, "lattice_thermal_diffusivity_mm2_per_s": 0.68, "isochoric_heat_capacity_MJ_per_m3_K": 2.71, "heat_carriers": {"median_free_path_nm": 11, "median_speed_km_per_s": 2.5, "median_lifetime_ps": 3.6, "percent_of_heat_capacity_that_carries_half_the_heat": 0.7}, "frequency_below_which_heat_is_carried_cm-1": {"50%": 50, "90%": 128}, "percent_of_heat_by_frequency_cm-1": {"0 to 50": 46, "50 to 100": 37, "100 to 150": 9, "150 to 200": 1, "200 to 250": 0, "250 to 300": 2, "300 to 350": 1, "over 350": 4}, "percent_of_heat_by_branch": {"1": 20, "2": 26, "3": 29, "4": 3, "5": 2, "6": 2, "7 to 57": 18}, "modes_that_carry_the_most_heat": [{"branch": 3, "at": "q = (1/5, 0, 0)", "equivalent_wavevectors": 6, "frequency_cm-1": 38, "speed_km_per_s": 4.9, "lifetime_ps": 10, "percent_of_heat": 8.1}, {"branch": 2, "at": "q = (1/5, 0, 0)", "equivalent_wavevectors": 6, "frequency_cm-1": 21, "speed_km_per_s": 2.7, "lifetime_ps": 19, "percent_of_heat": 4.8}, {"branch": 3, "at": "q = (0, 1/5, 1/5)", "equivalent_wavevectors": 6, "frequency_cm-1": 50, "speed_km_per_s": 4.6, "lifetime_ps": 7.2, "percent_of_heat": 4.4}, {"branch": 3, "at": "q = (1/5, 0, 1/5)", "equivalent_wavevectors": 6, "frequency_cm-1": 51, "speed_km_per_s": 4.6, "lifetime_ps": 6.2, "percent_of_heat": 3.8}, {"branch": 3, "at": "q = (0, 0, 1/5)", "equivalent_wavevectors": 2, "frequency_cm-1": 38, "speed_km_per_s": 5.2, "lifetime_ps": 12, "percent_of_heat": 3.8}, {"branch": 1, "at": "q = (1/5, 0, 1/5)", "equivalent_wavevectors": 6, "frequency_cm-1": 23, "speed_km_per_s": 2.7, "lifetime_ps": 11, "percent_of_heat": 2.4}, {"branch": 2, "at": "q = (1/5, 0, 1/5)", "equivalent_wavevectors": 6, "frequency_cm-1": 29, "speed_km_per_s": 2.9, "lifetime_ps": 9.1, "percent_of_heat": 2.1}, {"branch": 2, "at": "q = (0, 1/5, 1/5)", "equivalent_wavevectors": 6, "frequency_cm-1": 29, "speed_km_per_s": 2.8, "lifetime_ps": 9.2, "percent_of_heat": 2.1}], "heat_capacity_weighted_anharmonic_linewidth_percent_of_frequency": 6.2, "cubic_forces_at_classical_thermal_displacements_percent_of_harmonic": 28, "four_phonon_percent_of_heat_carrying_phonons_scattering": 7, "tunnelling_percent_of_conductivity": 30}, "structure": {"cell": {"a": 10.128, "c": 9.418}, "sites": [["Gd", "3a", 0, 0, 0], ["Gd", "18f", 0.0475, 0.2581, 0.6507], ["O", "18f", 0.0373, 0.2206, 0.3987], ["O", "18f", 0.0457, 0.2161, 0.8921]], "relaxed_in": "r²SCAN", "starting_structure": "a guess, made by putting other elements into another crystal's structure, and relaxing or resizing it with learned potentials"}, "ground_state": {"method": "r²SCAN", "program": "dft", "energy_above_hull_meV_per_atom": 99, "magnetic_order": "ferromagnetic"}, "notes_on_the_results": {"notes": ["The conductivity would be 5% higher without four-phonon scattering, and unchanged in the relaxation-time approximation.", "Our own correction for the longest sound waves, which phono3py's mesh samples poorly, gives 11% of the conductivity.", "Tunnelling isn't calculated again for the mean values without four-phonon scattering, with one isotope of each element and in grains, but is held at 0.56 W/(m K).", "By the fitted force constants, the lowest optical mode at Γ is 91 cm⁻¹, with 95% of its kinetic energy on Gd (95% on Gd2); and the lowest mode of the waves that double the cell, at q = (1/2, 0, 1/2), is 53 cm⁻¹, moving the atoms mostly perpendicular to c, with 88% of its kinetic energy on Gd (70% on Gd2 and 18% on Gd1) and 12% on O. But a separate calculation by frozen waves gave 41 cm⁻¹ for the lowest mode of the waves that double the cell. So at least one of the two calculations is off there, and the conductivity may be too.", "At 600 K its phonons are strongly damped. Heat then also shifts their frequencies, which is left out, and can change the value by a third or more.", "A separate calculation of its harmonic spectrum, by frozen waves, found no imaginary mode at its own wavevectors."]}, "run_times": {"this_property": ["Drawing of randomly displaced supercells: 3 s on 4 vCPUs (AMD EPYC).", "r²SCAN single point, 78 runs (spin-polarised): from 56 s (57 atoms, 18 k-points) to 7.2 min (95 atoms, 36 k-points) on 16 vCPUs, summing to 3.4 h.", "phono3py and FourPhonon, phonon Boltzmann transport with three-phonon scattering and randomly sampled four-phonon processes, after a fit of force constants to given forces (19 atoms, 375 three-phonon q-points): 3.4 min on 16 vCPUs (AMD EPYC).", "Together these used 55 vCPU-hours."]}}